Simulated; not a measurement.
{"formula": "Na3Ca2TaO6", "space_group": "Fddd", "property": "effective masses", "method": {"name": "r²SCAN without spin–orbit coupling or phonons, as the bare bands' conductivity masses, averaged over each edge's carriers at 300 K", "program": "The DFT code and BoltzTraP2 26.3.1", "known_error": "We have no test on bands as narrow as its holes', whose masses depend strongly on the functional, and whose real carriers often hop as small polarons, while in our tests the electrons' masses of 12 semiconductors were 8% off HSE06's."}, "notes": ["A carrier's mass is the harmonic mean over directions.", "The distance to the next band is the least at one k-point, among the states within 0.1 eV of the edge.", "Coordinates of k are in the reciprocal axes of the conventional cell.", "The remaining notes are on the crystal's structure and ground state.", "In a wide-gap oxide of Ti, V, Nb, Ta, Mo or W, the gap in r²SCAN is typically 0 to 15% below the measured edge of absorption, by our tests."], "values": {"electron_mass_mₑ": 1.2, "electron_masses_by_direction_mₑ": {"along a": 0.83, "along c": 1.5, "along b": 1.9}, "electron_density_of_states_mass_mₑ": 1.3, "effective_density_of_conduction_states_at_300_K_per_cm3": 3.6e+19, "conduction_bottom_at": "Γ", "distance_to_the_next_conduction_band_eV": 0.2, "hole_mass_mₑ": 4.5, "hole_masses_by_direction_mₑ": {"along c": 3.0, "along a": 3.8, "along b": 12}, "hole_density_of_states_mass_mₑ": 7.8, "effective_density_of_valence_states_at_300_K_per_cm3": 5.4e+20, "valence_top_at": "zone-boundary point k = (0, 1, 1)", "distance_to_the_next_valence_band_eV": 0.0}, "structure": {"origin_choice": 2, "cell": {"a": 6.573, "b": 9.459, "c": 19.596}, "sites": [["Na", "8a", 0.125, 0.125, 0.125], ["Na", "16g", 0.125, 0.125, 0.2885], ["Ca", "16g", 0.125, 0.125, 0.4556], ["Ta", "8b", 0.125, 0.125, 0.625], ["O", "16f", 0.125, 0.4125, 0.125], ["O", "32h", 0.0907, 0.3712, 0.8014]], "relaxed_in": "r²SCAN", "starting_structure": "a measured one from the Crystallography Open Database"}, "ground_state": {"method": "r²SCAN", "program": "dft", "energy_above_hull_meV_per_atom": 0, "magnetic_order": "none"}, "notes_on_the_results": {"notes": ["Two bands meet at the valence top."]}, "run_times": {"this_property": ["r²SCAN single point with band energies, 5 runs (24 atoms, 32 k-points): from 10 s (bands at 40 k-points) to 42 s (bands at 320 k-points) on 16 vCPUs (AMD EPYC), summing to 2.6 min.", "r²SCAN single point with band energies (24 atoms, 32 k-points, bands at 1 k-point): 18 s on 4 vCPUs (AMD EPYC).", "BoltzTraP2, band interpolation and Boltzmann transport (24 atoms, 15 bands, 500 irreducible k-points): 7 s on 4 vCPUs (AMD EPYC).", "Together these used 43 vCPU-minutes."]}}